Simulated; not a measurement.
{"formula": "InAlS3", "space_group": "Cmc2_1", "property": "band gap under pressure", "method": {"name": "r²SCAN+rVV10, from cells of slightly less and more volume with the shape and atoms relaxed, at 0 K", "program": "dft", "known_error": "In our tests of r²SCAN on nine mostly stiff crystals without moments, the gap's dE/d ln V was on average 1.0 eV from the measured one and its dE/dP 7 meV per GPa, though a soft crystal's error per GPa can be many times that."}, "notes": ["Its molecules, chains or layers are only weakly bound to one another, so the modulus, and any slope per GPa, is rough.", "The remaining notes are on the crystal's structure and ground state.", "The gap in r²SCAN+rVV10 is typically 20 to 30% too narrow, by our tests."], "caution": "The crystal's structure or ground state is in some doubt; see the notes after the results.", "values": {"gap_slope_with_pressure_meV_per_GPa": -88.6, "gap_slope_with_log_volume_eV": 3.36, "least_direct_gap_slope_with_log_volume_eV": 1.66, "hydrostatic_bulk_modulus_GPa": 37.9}, "structure": {"cell": {"a": 3.756, "b": 18.111, "c": 6.151}, "sites": [["In", "4a", 0, 0.1163, 0], ["Al", "4a", 0, 0.3294, 0.0484], ["S", "4a", 0, 0.1085, 0.3883], ["S", "4a", 0, 0.2328, 0.7684], ["S", "4a", 0, 0.4346, 0.2968]], "relaxed_in": "r²SCAN+rVV10", "starting_structure": "a calculated one from the Alexandria database"}, "ground_state": {"method": "r²SCAN+rVV10", "program": "dft", "energy_above_hull_meV_per_atom": 77, "band_gap_eV": 2.42, "magnetic_order": "none"}, "notes_on_the_results": {"notes": ["With 2% less and more volume (steps of 0.02 in ln V), and the shape and atoms relaxed, the pressure changes by +0.85 and −0.67 GPa, which is a bulk modulus of 37.9 GPa. Each 1% of volume changes a by 0.13%, b by 0.74% and c by 0.13%.", "The r²SCAN+rVV10 gap changes by −72 meV when squeezed and by +62 meV when stretched, so dE/d ln V is 3.36 eV and dE/dP is −88.6 meV per GPa.", "The least direct gap changes by −36 meV when squeezed and by +31 meV when stretched, so its dE/d ln V is 1.66 eV and its dE/dP is −43.8 meV per GPa.", "The remaining notes are on the crystal's structure and ground state.", "Another structure of this formula, one from the Materials Project in space group P6_1, lies 73 meV per atom below the crystal."]}, "run_times": {"this_property": ["r²SCAN+rVV10 relaxation in a fixed cell, 6 runs (10 atoms, 200 k-points): from 5 s (1 step) to 42 s (6 steps) on 16 vCPUs, summing to 2.4 min.", "r²SCAN+rVV10 single point with band energies, 3 runs (10 atoms, bands at 65 k-points): from 27 s (48 k-points) to 28 s (40 k-points) on 4 vCPUs (Intel Xeon), summing to 82 s.", "Together these used 44 vCPU-minutes."]}}